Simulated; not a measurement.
{"formula": "TlFeSe2", "space_group": "C2/m", "property": "orbital make-up of the electronic states", "method": {"name": "r²SCAN+rVV10, with Löwdin's projections of the states", "program": "our DFT code", "known_error": "In our tests on 61 crystals, our DFT code and VASP agreed within 0.05 eV on a centre and 1 point on a share nine times in ten, but another choice of orbitals often changes a share by 10 to 60% of itself, and typically moves a centre by 0.1 eV, or by 0.3 for an early metal's d and 0.7 for a metal's p."}, "notes": ["Our DFT code projects the states on free atoms' orbitals, made orthogonal by Löwdin's method, and our own script averages over energy, so counts and shares are approximate.", "A shell's centre is the mean energy of the middle 80% of its filled states, over all its element's atoms, and its marks are the means around their 10% and 90% points. Its count includes its share of the bonds, so a formally empty shell has one too.", "Energies are from the valence-band top, and states are counted down to −12 eV, or −17 for Tl 6s, Tl 6p and Se 4p. A shell may have gaps between its marks, so its centre is a mean and needn't be a level. Weight in a distant band can pull a mark far out, and the centre too.", "The shares of the highest filled and the lowest empty state are means over any states that are degenerate with them. Those within 0.3 eV can differ, since a flatter band nearby can outweigh that state.", "The rest of the states lies in shells that aren't named, such as most elements' outer s, or in no orbital, as between the atoms. Most metals' empty p shells aren't projected on, so their neighbours' counts and shares take in part of that weight.", "These states are calculated without spin–orbit coupling, which would split Se 4p and Tl 6p.", "The remaining notes are on the crystal's structure and ground state.", "r²SCAN's large moments can open a gap in a chalcogenide or pnictide of Fe, Co or Ni that is really a metal, as FeSe is, though a real gap may also be over twice as wide.", "r²SCAN+rVV10 can choose the wrong magnetic order, or give one to a crystal that really has none."], "structure": {"cell": {"a": 12.041, "b": 5.539, "c": 7.12, "beta": 119.16}, "sites": [["Tl", "4i", 0.1744, 0, 0.632], ["Fe", "4g", 0, 0.2486, 0], ["Se", "4i", 0.1771, 0, 0.0895], ["Se", "4i", 0.4592, 0, 0.7075]], "relaxed_in": "r²SCAN+rVV10", "starting_structure": "a measured one from the Crystallography Open Database"}, "values": {"filled_shells": {"Tl 6s": {"electrons_per_atom": 1.9, "centre_eV": -4.72, "lower_mark_eV": -6.1, "upper_mark_eV": -1.5}, "Tl 6p": {"electrons_per_atom": 1.0, "centre_eV": null, "lower_mark_eV": null, "upper_mark_eV": -1.0}, "Fe 3d": {"electrons_per_atom": 6.3, "centre_eV": -3.55, "lower_mark_eV": -4.8, "upper_mark_eV": -1.1}, "Se 4p": {"electrons_per_atom": 4.6, "centre_eV": -2.53, "lower_mark_eV": -5.0, "upper_mark_eV": -0.6}}, "shares_within_0.3_eV_of_the_valence_band_top_percent": {"Se 4p": 76, "Fe 3d": 17, "Tl 6s": 3, "Tl 6p": 2, "the rest": 2}, "shares_within_0.3_eV_of_the_conduction_band_bottom_percent": {"Fe 3d": 73, "Se 4p": 15, "Tl 6p": 8, "the rest": 4}, "shares_of_the_highest_filled_state_percent": {"Se 4p": 81, "Fe 3d": 15, "Tl 6s": 1, "Tl 6p": 1, "the rest": 2}, "shares_of_the_lowest_empty_state_percent": {"Fe 3d": 67, "Tl 6p": 16, "Se 4p": 13, "the rest": 3}}, "ground_state": {"method": "r²SCAN+rVV10", "program": "our DFT code", "energy_above_hull_meV_per_atom": 0, "magnetic_order": "antiferromagnetic"}, "notes_on_the_results": {"notes": ["Part of Tl 6p lies far down, among the s bands, which pull its lower mark down to −13.0 eV, and can pull its centre too, which comes out at −4.52 eV, so neither is given as a value."]}, "run_times": {"this_property": ["Our DFT code, r²SCAN+rVV10 single point with density of states (16 atoms, 6×6×6 k-mesh, 12×12×12 k-mesh for the density of states, spin-polarised): 3.5 min on 16 vCPUs (AMD EPYC)."]}}